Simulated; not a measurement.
{"series": "cyclo[C(CHCH3)CHCHCHCHCH]* → cyclo[C(CHCH2)CHCHCHCHCH]* + H*, on the clean faces of conductors", "what_changes": "the face", "about": "These values are gathered from the members' own records, and the series may have further members that aren't given here. A pair of members is compared in the methods that have both. The methods disagree on it if two put it in opposite orders, each by more than any stated margin, and it's otherwise too close to tell if one is within that margin. Signs are counted likewise. A percentage is null where the mean size is within the margin. Agreement between methods doesn't show that they're right.", "quantities": [{"quantity": "the reaction's energy, in eV", "methods_and_checks": ["Plane-wave PAW DFT. rev-vdW-DF2 made the structures and vibrations, from starts that learned potentials proposed, and r²SCAN+rVV10, optB88-vdW and RPBE are single points on those structures. optB88-vdW is close kin to rev-vdW-DF2, so their agreement shows little, and RPBE has no dispersion, so it binds large fragments too weakly. A star marks what is adsorbed. Each fragment is alone in its cell on a clean face, where a film that grows is crowded and rough. Energies are electronic, with no zero-point energy unless they say so. Against 9 binding energies of H, O and small molecules on Ru, Rh and Ir, derived from measurements, the mean absolute error was 0.33 eV (29% of the mean size) in rev-vdW-DF2, 0.49 (43%) in r²SCAN+rVV10, 0.33 (29%) in optB88-vdW and 0.29 (25%) in RPBE. In rev-vdW-DF2, all of them were too strong. RPBE's error is mostly that of NH₃ and two alkanes, which it binds too weakly or not at all. In rev-vdW-DF2, 7 differences between them of over 0.2 eV (0.61 on average) were 25% off, and 100% had the right sign. So rev-vdW-DF2 missed our pass mark (0.2 eV and 25%, with differences under 50% off and 85% right in sign). Trends between faces are barely tested. No measured case had a halogen, a precursor or a large ligand, or was on Mo or a compound."], "members": [{"member": "Mo(110)", "rev-vdW-DF2": -0.69, "r²SCAN+rVV10": -0.75, "optB88-vdW": -0.66, "RPBE": -0.6}, {"member": "Mo(111)", "rev-vdW-DF2": -0.31, "r²SCAN+rVV10": -0.44, "optB88-vdW": -0.23, "RPBE": -0.13}, {"member": "Mo(321)", "rev-vdW-DF2": -0.49, "r²SCAN+rVV10": -0.61, "optB88-vdW": -0.43, "RPBE": -0.31}, {"member": "Ru(0001)", "rev-vdW-DF2": -0.36, "r²SCAN+rVV10": -0.46, "optB88-vdW": -0.2, "RPBE": -0.1}, {"member": "Ru(10-11)", "rev-vdW-DF2": -0.55, "r²SCAN+rVV10": -0.67, "optB88-vdW": -0.42, "RPBE": -0.34}], "agreement": {"margin": 0.05, "all methods but RPBE": {"on_each_member's_sign": {"agree": 5, "disagree": 0}, "on_each_pair's_order": {"agree": 8, "disagree": 0, "too_close_to_tell": 2}}, "all methods": {"on_each_member's_sign": {"agree": 5, "disagree": 0}, "on_each_pair's_order": {"agree": 8, "disagree": 0, "too_close_to_tell": 2}}, "r²SCAN+rVV10 against rev-vdW-DF2": {"on_each_member's_sign": {"agree": 5, "disagree": 0}, "on_each_pair's_order": {"agree": 9, "disagree": 0, "too_close_to_tell": 1}, "mean_difference": -0.106, "mean_absolute_difference_as_percent_of_the_mean_size": 22.1, "mean_absolute_difference_in_changes_between_members_as_percent_of_their_mean_size": 16.8}, "optB88-vdW against rev-vdW-DF2": {"on_each_member's_sign": {"agree": 5, "disagree": 0}, "on_each_pair's_order": {"agree": 8, "disagree": 0, "too_close_to_tell": 2}, "mean_difference": 0.092, "mean_absolute_difference_as_percent_of_the_mean_size": 19.2, "mean_absolute_difference_in_changes_between_members_as_percent_of_their_mean_size": 34.7}, "RPBE against rev-vdW-DF2": {"on_each_member's_sign": {"agree": 5, "disagree": 0}, "on_each_pair's_order": {"agree": 8, "disagree": 0, "too_close_to_tell": 2}, "mean_difference": 0.184, "mean_absolute_difference_as_percent_of_the_mean_size": 38.3, "mean_absolute_difference_in_changes_between_members_as_percent_of_their_mean_size": 38.9}}}, {"quantity": "the barrier, as the rise from the reactants to the highest of them, the top and the products, in eV", "methods_and_checks": ["Plane-wave PAW DFT. rev-vdW-DF2 made the structures and vibrations, from starts that learned potentials proposed, and r²SCAN+rVV10, optB88-vdW and RPBE are single points on those structures. optB88-vdW is close kin to rev-vdW-DF2, so their agreement shows little, and RPBE has no dispersion, so it binds large fragments too weakly. A star marks what is adsorbed. Each fragment is alone in its cell on a clean face, where a film that grows is crowded and rough. Energies are electronic, with no zero-point energy unless they say so. Against 15 barriers of small molecules on Ru, Rh, Ir and NiAl, derived from measurements (three are those of functionals that match molecular beams, one of them RPBE), the mean absolute error was 0.41 eV (46% of the mean size) in rev-vdW-DF2, 0.50 (55%) in r²SCAN+rVV10, 0.35 (39%) in optB88-vdW and 0.16 (18%) in RPBE. On average rev-vdW-DF2 put the 7 from the gas 0.56 eV (77%) too low, the 5 splittings on the surface 0.29 eV (31%) too low and the 3 recombinations 0.28 eV (22%) too high. In rev-vdW-DF2, 29 differences between them of over 0.2 eV (0.87 on average) were 58% off, and 86% had the right sign. So rev-vdW-DF2 missed our pass mark (0.2 eV and 25%, with differences under 50% off and 85% right in sign). RPBE met it. Trends between faces are barely tested. No measured case had a halogen, a precursor or a large ligand, or was on Mo or a silicide."], "members": [{"member": "Mo(110)", "rev-vdW-DF2": 0.33, "r²SCAN+rVV10": 0.36, "optB88-vdW": 0.39, "RPBE": 0.41}, {"member": "Mo(111)", "rev-vdW-DF2": 0.41, "r²SCAN+rVV10": 0.42, "optB88-vdW": 0.47, "RPBE": 0.44}, {"member": "Mo(321)", "rev-vdW-DF2": 0.36, "r²SCAN+rVV10": 0.34, "optB88-vdW": 0.42, "RPBE": 0.41}, {"member": "Ru(0001)", "rev-vdW-DF2": 0.65, "r²SCAN+rVV10": 0.64, "optB88-vdW": 0.8, "RPBE": 0.84}, {"member": "Ru(10-11)", "rev-vdW-DF2": 0.36, "r²SCAN+rVV10": 0.34, "optB88-vdW": 0.51, "RPBE": 0.54}], "agreement": {"margin": 0.05, "all methods but RPBE": {"on_each_member's_sign": {"agree": 5, "disagree": 0}, "on_each_pair's_order": {"agree": 5, "disagree": 0, "too_close_to_tell": 5}}, "all methods": {"on_each_member's_sign": {"agree": 5, "disagree": 0}, "on_each_pair's_order": {"agree": 4, "disagree": 1, "too_close_to_tell": 5}}, "r²SCAN+rVV10 against rev-vdW-DF2": {"on_each_member's_sign": {"agree": 5, "disagree": 0}, "on_each_pair's_order": {"agree": 5, "disagree": 0, "too_close_to_tell": 5}, "mean_difference": -0.002, "mean_absolute_difference_as_percent_of_the_mean_size": 4.3, "mean_absolute_difference_in_changes_between_members_as_percent_of_their_mean_size": 18.8}, "optB88-vdW against rev-vdW-DF2": {"on_each_member's_sign": {"agree": 5, "disagree": 0}, "on_each_pair's_order": {"agree": 5, "disagree": 0, "too_close_to_tell": 5}, "mean_difference": 0.096, "mean_absolute_difference_as_percent_of_the_mean_size": 22.7, "mean_absolute_difference_in_changes_between_members_as_percent_of_their_mean_size": 39.1}, "RPBE against rev-vdW-DF2": {"on_each_member's_sign": {"agree": 5, "disagree": 0}, "on_each_pair's_order": {"agree": 4, "disagree": 0, "too_close_to_tell": 6}, "mean_difference": 0.106, "mean_absolute_difference_as_percent_of_the_mean_size": 25.1, "mean_absolute_difference_in_changes_between_members_as_percent_of_their_mean_size": 65.2}}}]}